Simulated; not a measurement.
{"subject": "InGaZnO₄ with Nb on 11.1% of the In sites (1.4×10²¹ cm⁻³)", "series": ["Dopants on 11.1% of the In sites of InGaZnO₄ (1.4×10²¹ cm⁻³)", "Nb on In in InGaZnO₄"], "host": {"name": "InGaZnO₄", "space_group": "R3m", "conventional_vectors_ang": {"a": [-1.655, 2.867, 0.0], "b": [3.311, 0.0, 0.0], "c": [0.0, 0.0, -25.765]}, "about": "Its lattice was relaxed beforehand in our DFT code, with r²SCAN. It's a crystal with its Ga and Zn in separate layers. Real IGZO has those mixed, and in transistors is mostly amorphous.", "conduction_edge_at": "Γ", "valence_edge_at": "0.33 of the way from Γ to Z"}, "cell": {"about": "One neutral dopant in a periodic cell with the undoped lattice, so the dopants form an ordered array, all of them substitutional, with no pairs, clusters or compensating defects. It doesn't show whether so much can be dissolved, or how much of it would be active in a real sample. In particular, one neutral dopant can't form a negative DX centre by taking another's electron.", "formula": "Zn9In8Ga9O36Nb", "nearest_dopants_apart_ang": 9.9, "vectors_ang": [[-4.966, 8.601, 0.0], [9.932, 0.0, 0.0], [4.966, -0.956, -8.588]]}, "structure": {"method": "r²SCAN in VASP 6.6.1 (our patched build), on a k-mesh of 3×3×3, through Γ, with our own optimiser. PBEsol first relaxed 6 starts with no symmetry in a cell of 63 atoms: the dopant on its site, with its neighbours moved out or in, with a bond broken in either of two ways, and shaken. r²SCAN then relaxed the lowest few there, each with the symmetry that it nearly had, and the best once more with no symmetry and a bond stretched. That search was repeated in a cell of 28 atoms, where free electrons cost more, and its best form, if new, was tried too. A form with less symmetry is taken only if it's lower by about 0.03 eV. In r²SCAN, a dopant whose valence differs from the replaced atom's began with a moment, and unless one is given lost it, or was lower without it. A hybrid's own relaxation, which wasn't run, might trap a carrier that this leaves free.", "known_error": "The search can miss a lower form for a dopant with two or more spare electrons. ", "site": "In site, beside 6 O", "point_group": "m", "dopant's_move_ang": 0.04, "bonds_ang": ["O 2.067", "O 2.068", "O 2.068", "O 2.096", "O 2.096", "O 2.101"], "moment_bohr_magnetons": 1.0, "the_replaced_atom's_bonds_ang": ["O 2.185", "O 2.185", "O 2.185", "O 2.191", "O 2.191", "O 2.191"], "atoms_near_the_dopant_ang": ["Nb 0.000 0.000 0.000", "O 0.000 -1.806 1.007", "O 1.567 0.912 0.995", "O -1.567 0.912 0.995", "O 1.555 -0.897 -1.081", "O -1.555 -0.897 -1.081", "O 0.000 1.798 -1.086", "O 0.000 -0.001 -3.164", "In 1.663 -2.875 -0.051", "In -1.663 -2.875 -0.051", "In 3.325 0.002 -0.049", "In -3.325 0.002 -0.049", "In -1.659 2.884 -0.055", "In 1.659 2.884 -0.055", "Zn 1.646 0.960 2.989", "Zn -1.646 0.960 2.989", "Zn 0.000 -1.898 3.010", "O 0.000 0.017 3.565", "Ga 0.000 1.903 -3.081", "Ga 1.648 -0.948 -3.083", "Ga -1.648 -0.948 -3.083", "O 3.289 -1.897 1.002", "O -3.289 -1.897 1.002", "O 0.000 3.799 1.010", "O 0.000 -3.805 -1.089", "O 3.301 1.909 -1.087", "O -3.301 1.909 -1.087"], "other_forms": [{"energy_over_it_eV": 0.09, "site": "In site, beside 6 O", "point_group": "m", "dopant's_move_ang": 0.28, "bonds_ang": ["O 2.056", "O 2.056", "O 2.115", "O 2.147", "O 2.147", "O 2.150", "O 2.502"], "moment_bohr_magnetons": 1.02}, {"energy_over_it_eV": 0.11, "site": "In site, beside 6 O", "point_group": "m", "dopant's_move_ang": 0.22, "bonds_ang": ["O 2.046", "O 2.098", "O 2.098", "O 2.101", "O 2.147", "O 2.147"], "moment_bohr_magnetons": 1.02}], "notes": ["This cell's shape keeps only a mirror of the crystal's symmetry.", "Another site or form lies close, and the other methods might prefer it."]}, "lattice_strain": {"method": "r²SCAN in VASP 6.6.1 (our patched build): the doped cell's stress, less the undoped cell's and corrected for the plane waves' cutoff and the forces left on its atoms, over the host's stiffness. This is the strain that would free the cell, to first order, averaged over the dopant's orientations. It includes the free carriers' own effect. The bands below are at the undoped lattice, and the gap's further change is the undoped host's under this strain, in r²SCAN.", "known_error": "Against measured lattices, for 17 dopants in Si, Ge, diamond, GaAs, GaSb and two oxides, the median error in the strain over the dopants' density was 0.25 Å³, or 9%, with every sign right, which passed our check. In those oxides, Nb's in SrTiO₃ was 1% too large, and Sn's in In₂O₃ 37% too small. It has no layered host.", "mean_linear_strain_percent": 0.148, "by_axis_percent": {"across c": 0.161, "along c": 0.121}, "linear_strain_over_the_dopants'_density_ang3": 1.08, "gap's_further_change_eV": -0.016}, "bands": {"method": "Each method is a self-consistent run in VASP 6.6.1 (our patched build) on the structure above, with a Gaussian smearing of 0.08 eV and no spin–orbit coupling. Our own script unfolds its orbitals by projecting them on the host's Bloch states. A doped cell's band edge is where most of the weight of the host's edge state has gone, so the dopant's own states may lie in the gap beyond it. Where the dopant splits degenerate states, an edge or valley is the mean of those that fold onto one k-point of the cell. Changes are from the same cell with no dopant, and an edge's own shift is against the mean potential at the cores of the host's atoms beyond the dopant's neighbours. A share on an atom is that of the weight within all the atoms' spheres. Carriers count as free where over half of their orbital (or 35%, if that gives a whole number of them) lies on the host's few states nearest the edge, or nearly all on its nearest dozen, and the edge itself holds some. Two filled orbitals that share one such state evenly count as one. The plane waves reach 430 eV, with the PAW files Ga_d_GW, In_d_GW, Nb_sv, O_GW and Zn_GW. The undoped host's Fermi surface for that many carriers comes from fine k-meshes of its primitive cell, in the same method, at 0 K, and gives the rigid bands' values. The unfolded band's shift and slope at one pair of k-points then give the values with the dopant, and those with the same carriers in a uniform background in its place. Those points lie away from the array's Bragg planes, on HSE06's surface for the nearest of 0.5, 1, 2 or 3 carriers in the cell. An ordered array also slows an orbital just by mixing in the host's states that it folds nearby, as a random alloy wouldn't. So the slope is divided by that which the same mixture of up to 14 of the nearest would have in the rigid bands. The Fermi level and the edges keep the array's repulsion between those states, except among nearly level ones, whose mean is taken. The optical mass is ne²/ε₀ωp², with ωp unscreened, so a measured plasma edge lies lower by about √ε∞. It has no enhancement by phonons. None of these functionals has the carriers' dynamical screening, which narrows a real doped crystal's gap, and only the hybrid has part of their exchange. The absorption edge is the lowest vertical transition that the carriers don't block, whether or not it's allowed, with no excitons or band tails. The band that holds no carriers is taken to shift as its edge does. The array folds host states near the conduction edge onto each other, and the dopant's self-consistent potential mixes them. The scattering potential is the root-mean-square matrix element between those that first become nearly level, about 1.51 eV from the edge and 0.73 Å⁻¹ apart, times the cell's volume. Where a second band is nearly level at the same wavevector, the mean includes the element with it too, which may be zero by symmetry. In the Born approximation the rate of scattering between them goes as its square. It isn't a mobility, and says nothing of scattering between other states. It's left out where the dopant mixes them strongly with further levels. Levels are from the doped cell's valence edge, and their ranges are over the k-points that were run. The dopant's own are the states with over a quarter of their weight on it, within the energies that were looked at.", "known_error": "The masses missed our check against measured plasma energies: for 10 pairs of host and dopant, HSE06's median error was 32%, and the meta-GGAs' 19 to 34%. In HSE06, Mo in In₂O₃ got no mass, and counts as a miss. P in Ge was within 1%, Sn in In₂O₃ about 10% too light, C in GaAs 45% too heavy, and Nb in SrTiO₃ 65% too light. Two labs' masses for Al in ZnO themselves differ by a factor of 1.8. The rise of the absorption edge, or of the Fermi level over the valence edge, missed our check: for 10 donors in oxides and GaN, HSE06's was always above the measured one, by a median of 0.24 eV, or 82%, and the meta-GGAs' by 0.23 to 0.29 eV. It had the right order in 39 of the 41 pairs of one lab's samples that differ by over 0.05 eV. The gap's narrowing by carriers missed our check: for Si in β-Ga₂O₃ and Zn in GaAs, HSE06 gave only about 12% of that inferred from measurements, and the meta-GGAs about 5%. Which of a dopant's carriers are bound, and its own levels, weren't checked against measurements, and one dopant in a cell can't be a mixture of charge states. Mo on 6.25% of In₂O₃'s In sites has no free electrons here in HSE06, though measured Mo-doped films have 2 to 5×10²⁰ cm⁻³. In our tests on F in ZnO and Al in Si, a cutoff of 620 eV with finer grids moved the meta-GGAs' change of gap, Fermi level and mass by at most 1%. For Al in 54 atoms of Si, a finer k-mesh moved HSE06's by 3%, 1% and under 1%. The array's shape matters. For 147 dopants in two shapes of cell, scaled to one concentration, r²SCAN's change of gap differed by a median of 0.012 eV (28% of it), and for one in ten by over 0.04 eV, or more than its own size. Between two shapes of cell, for 120 donors and acceptors in r²SCAN, the dopant's effect on the Fermi level differed by a median of 0.006 eV (2% of its depth), and for one in ten by over 0.04 eV (9%). Its effect on the mass differed by under 4% of the mass for nine in ten. ", "HSE06, a screened hybrid": {"k_mesh": "2×2×2, shifted off Γ", "spin": "It was started with a moment, and the array's moments are all parallel. An edge's level is the two spins' mean.", "outcome": "Each dopant gives 1 free electron to the host's conduction band, or 1.4×10²¹ cm⁻³.", "moment_bohr_magnetons": {"cell": 1.0, "in_the_dopant's_sphere": 0.79, "in_its_neighbours'": -0.01}, "undoped_gap_eV": 2.995, "gap_change_eV": -0.057, "conduction_edge": {"shift_eV": -0.039, "weight_kept_percent": 86, "on_the_dopant_percent": 6.6, "split_in_the_majority_spin_between": [{"shift_eV": -0.516, "weight_percent": 12}, {"shift_eV": -0.012, "weight_percent": 86}], "minority_spin_over_majority_eV": -0.055}, "valence_edge": {"shift_eV": 0.018, "weight_kept_percent": 99, "on_the_dopant_percent": 0.1, "minority_spin_over_majority_eV": 0.001}, "free_electrons": {"with_the_dopant": {"fermi_level_above_the_conduction_edge_eV": 1.266, "fermi_level_above_the_valence_edge_eV": 4.203, "absorption_edge's_rise_eV": 1.216, "optical_mass_in_electron_masses": 0.491, "unscreened_plasma_energy_eV": 1.96}, "undoped_in_a_uniform_background": {"gap_change_eV": -0.13, "fermi_level_above_the_conduction_edge_eV": 1.374, "absorption_edge's_rise_eV": 1.253, "optical_mass_in_electron_masses": 0.441, "unscreened_plasma_energy_eV": 2.06}, "undoped_with_rigid_bands": {"fermi_level_above_the_conduction_edge_eV": 1.329, "absorption_edge's_rise_eV": 1.338, "optical_mass_in_electron_masses": 0.453, "optical_mass_by_axis": {"across c": 0.424, "along c": 0.526}, "unscreened_plasma_energy_eV": 2.04, "states_at_the_fermi_level_per_eV_cm3": 2e+21}}, "band_at_the_fermi_surface": {"slope_over_the_undoped_band's": 0.92, "with_only_the_seven_nearest_put_down_to_the_array": 0.92, "with_the_array's_own_slowing": 0.91, "weight_kept_percent": 90, "on_the_dopant_percent": 5.5, "mostly_in_its_shell": "d", "on_the_replaced_atom_when_undoped_percent": 2.9}, "impurity_bands_in_the_gap": [{"spin": "majority", "mean_eV": 2.53, "range_eV": [2.46, 2.55], "filled_percent": 100, "on_the_dopant_percent": 77, "on_its_neighbours_percent": 10, "can_hold_electrons": 1}], "dopant's_own_levels": [{"shell": "d", "lies": "in the gap", "spin": "majority", "mean_eV": 2.53, "range_eV": [2.51, 2.55], "filled_percent": 100, "on_the_dopant_percent": 77}, {"shell": "d", "lies": "in the conduction band", "spin": "majority", "mean_eV": 4.68, "range_eV": [4.62, 4.71], "filled_percent": 0, "on_the_dopant_percent": 74}, {"shell": "d", "lies": "in the conduction band", "spin": "minority", "mean_eV": 5.03, "range_eV": [4.94, 5.12], "filled_percent": 0, "on_the_dopant_percent": 71}, {"shell": "d", "lies": "in the conduction band", "spin": "minority", "mean_eV": 5.85, "range_eV": [5.37, 6.12], "filled_percent": 0, "on_the_dopant_percent": 52}], "energies_looked_at_eV": [-1.1, 6.4]}, "r²SCAN, a meta-GGA": {"k_mesh": "3×3×3, through Γ", "spin": "It was started with a moment, and the array's moments are all parallel. An edge's level is the two spins' mean.", "outcome": "Each dopant gives 1 free electron to the host's conduction band, or 1.4×10²¹ cm⁻³.", "moment_bohr_magnetons": {"cell": 1.0, "in_the_dopant's_sphere": 0.77, "in_its_neighbours'": -0.01}, "undoped_gap_eV": 1.749, "gap_change_eV": 0.025, "conduction_edge": {"shift_eV": 0.049, "weight_kept_percent": 93, "on_the_dopant_percent": 2.7, "minority_spin_over_majority_eV": 0.038}, "valence_edge": {"shift_eV": 0.024, "weight_kept_percent": 99, "on_the_dopant_percent": 0.1, "minority_spin_over_majority_eV": 0.001}, "free_electrons": {"with_the_dopant": {"fermi_level_above_the_conduction_edge_eV": 1.264, "fermi_level_above_the_valence_edge_eV": 3.038, "absorption_edge's_rise_eV": 1.296, "optical_mass_in_electron_masses": 0.586, "unscreened_plasma_energy_eV": 1.79}, "undoped_in_a_uniform_background": {"gap_change_eV": -0.002, "fermi_level_above_the_conduction_edge_eV": 1.344, "absorption_edge's_rise_eV": 1.35, "optical_mass_in_electron_masses": 0.463, "unscreened_plasma_energy_eV": 2.01}, "undoped_with_rigid_bands": {"fermi_level_above_the_conduction_edge_eV": 1.338, "absorption_edge's_rise_eV": 1.346, "optical_mass_in_electron_masses": 0.464, "optical_mass_by_axis": {"across c": 0.444, "along c": 0.512}, "unscreened_plasma_energy_eV": 2.01, "states_at_the_fermi_level_per_eV_cm3": 2.1e+21}}, "band_at_the_fermi_surface": {"slope_over_the_undoped_band's": 0.79, "with_only_the_seven_nearest_put_down_to_the_array": 0.79, "with_the_array's_own_slowing": 0.77, "weight_kept_percent": 75, "on_the_dopant_percent": 14.0, "mostly_in_its_shell": "d", "on_the_replaced_atom_when_undoped_percent": 3.0}, "dopant's_own_levels": [{"shell": "d", "lies": "in the conduction band", "spin": "majority", "mean_eV": 2.38, "range_eV": [2.25, 2.42], "filled_percent": 100, "on_the_dopant_percent": 72}, {"shell": "d", "lies": "in the conduction band", "spin": "majority", "mean_eV": 3.19, "range_eV": [3.16, 3.21], "filled_percent": 0, "on_the_dopant_percent": 64}, {"shell": "d", "lies": "in the conduction band", "spin": "majority", "mean_eV": 3.27, "range_eV": [3.24, 3.3], "filled_percent": 0, "on_the_dopant_percent": 73}, {"shell": "d", "lies": "in the conduction band", "spin": "minority", "mean_eV": 3.63, "range_eV": [3.5, 3.8], "filled_percent": 0, "on_the_dopant_percent": 66}, {"shell": "d", "lies": "in the conduction band", "spin": "minority", "mean_eV": 4.49, "range_eV": [4.28, 4.68], "filled_percent": 0, "on_the_dopant_percent": 56}], "energies_looked_at_eV": [-1.2, 5.3], "notes": ["The mass with the dopant is rough, and may change much with the cell, since the band keeps only 60% of its weight at the sampled k-points."]}, "TASK, a meta-GGA made for band gaps": {"k_mesh": "3×3×3, through Γ", "spin": "It was started with a moment, and the array's moments are all parallel. An edge's level is the two spins' mean.", "outcome": "States that aren't host-like lie at the Fermi level and pin it, so each dopant gives about 0.61 free electrons to the host's conduction band, or 8.3×10²⁰ cm⁻³. That is our estimate of what the band holds once it has one Fermi level with those states, whose own levels are held fixed. The run's coarse k-mesh counts 0.84. It's more sensitive still to the dopant's bonds, which are r²SCAN's in every method. ", "moment_bohr_magnetons": {"in_the_dopant's_sphere": 0.96, "in_its_neighbours'": -0.09}, "undoped_gap_eV": 2.671, "gap_change_eV": -0.015, "conduction_edge": {"shift_eV": 0.003, "weight_kept_percent": 74, "on_the_dopant_percent": 12.0, "split_in_the_majority_spin_between": [{"shift_eV": -0.052, "weight_percent": 74}, {"shift_eV": 0.288, "weight_percent": 24}], "minority_spin_over_majority_eV": 0.109}, "valence_edge": {"shift_eV": 0.018, "weight_kept_percent": 99, "on_the_dopant_percent": 0.0, "minority_spin_over_majority_eV": 0.001}, "free_electrons": {"with_the_dopant": {"fermi_level_above_the_conduction_edge_eV": 0.974, "fermi_level_above_the_valence_edge_eV": 3.63, "absorption_edge's_rise_eV": 0.961, "optical_mass_in_electron_masses": 0.439, "unscreened_plasma_energy_eV": 1.62}, "undoped_with_rigid_bands": {"fermi_level_above_the_conduction_edge_eV": 0.96, "absorption_edge's_rise_eV": 0.963, "optical_mass_in_electron_masses": 0.408, "optical_mass_by_axis": {"across c": 0.402, "along c": 0.422}, "unscreened_plasma_energy_eV": 1.68, "states_at_the_fermi_level_per_eV_cm3": 1.6e+21}}, "conduction_band_at_the_level_that_one_electron_for_each_dopant_would_reach": {"slope_over_the_undoped_band's": 0.93, "with_only_the_seven_nearest_put_down_to_the_array": 0.93, "with_the_array's_own_slowing": 0.91, "weight_kept_percent": 87, "on_the_dopant_percent": 7.5, "mostly_in_its_shell": "d", "on_the_replaced_atom_when_undoped_percent": 2.8}, "scattering_potential_for_electrons_eV_ang3": 63.0, "dopant's_own_levels": [{"shell": "d", "lies": "in the conduction band", "spin": "majority", "mean_eV": 2.86, "range_eV": [2.79, 2.94], "filled_percent": 100, "on_the_dopant_percent": 77}, {"shell": "d", "lies": "in the conduction band", "spin": "majority", "mean_eV": 3.62, "range_eV": [3.56, 3.64], "filled_percent": 21, "on_the_dopant_percent": 76}, {"shell": "d", "lies": "in the conduction band", "spin": "majority", "mean_eV": 3.75, "range_eV": [3.62, 3.82], "filled_percent": 3, "on_the_dopant_percent": 77}, {"shell": "d", "lies": "in the conduction band", "spin": "minority", "mean_eV": 4.93, "range_eV": [4.45, 5.61], "filled_percent": 0, "on_the_dopant_percent": 62}], "energies_looked_at_eV": [-1.2, 6.2]}, "LAK, a meta-GGA made for gaps and bonding": {"k_mesh": "3×3×3, through Γ", "spin": "It was started with a moment, and the array's moments are all parallel. An edge's level is the two spins' mean.", "outcome": "Each dopant gives 1 free electron to the host's conduction band, or 1.4×10²¹ cm⁻³.", "moment_bohr_magnetons": {"cell": 1.01, "in_the_dopant's_sphere": 0.79, "in_its_neighbours'": 0.0}, "undoped_gap_eV": 1.981, "gap_change_eV": 0.019, "conduction_edge": {"shift_eV": 0.044, "weight_kept_percent": 82, "on_the_dopant_percent": 8.3, "split_in_the_majority_spin_between": [{"shift_eV": 0.01, "weight_percent": 82}, {"shift_eV": 0.378, "weight_percent": 16}], "minority_spin_over_majority_eV": 0.067}, "valence_edge": {"shift_eV": 0.025, "weight_kept_percent": 99, "on_the_dopant_percent": 0.1, "minority_spin_over_majority_eV": 0.001}, "free_electrons": {"undoped_in_a_uniform_background": {"gap_change_eV": 0.017, "fermi_level_above_the_conduction_edge_eV": 1.312, "absorption_edge's_rise_eV": 1.337, "optical_mass_in_electron_masses": 0.463, "unscreened_plasma_energy_eV": 2.02}, "undoped_with_rigid_bands": {"fermi_level_above_the_conduction_edge_eV": 1.309, "absorption_edge's_rise_eV": 1.317, "optical_mass_in_electron_masses": 0.464, "optical_mass_by_axis": {"across c": 0.443, "along c": 0.511}, "unscreened_plasma_energy_eV": 2.01, "states_at_the_fermi_level_per_eV_cm3": 2.1e+21}}, "scattering_potential_for_electrons_eV_ang3": 57.0, "dopant's_own_levels": [{"shell": "d", "lies": "in the conduction band", "spin": "majority", "mean_eV": 2.28, "range_eV": [2.21, 2.33], "filled_percent": 100, "on_the_dopant_percent": 76}, {"shell": "d", "lies": "in the conduction band", "spin": "majority", "mean_eV": 3.3, "range_eV": [3.28, 3.32], "filled_percent": 0, "on_the_dopant_percent": 72}, {"shell": "d", "lies": "in the conduction band", "spin": "majority", "mean_eV": 3.36, "range_eV": [3.34, 3.39], "filled_percent": 0, "on_the_dopant_percent": 76}, {"shell": "d", "lies": "in the conduction band", "spin": "minority", "mean_eV": 3.82, "range_eV": [3.72, 3.94], "filled_percent": 0, "on_the_dopant_percent": 71}, {"shell": "d", "lies": "in the conduction band", "spin": "minority", "mean_eV": 4.66, "range_eV": [4.42, 4.87], "filled_percent": 0, "on_the_dopant_percent": 58}], "energies_looked_at_eV": [-1.2, 5.5], "notes": ["We couldn't follow the unfolded band at the sampled k-points, where the dopant mixes strongly with it or another band crosses it, so it's given no Fermi level or mass."]}}, "run_times": ["PBEsol relaxation of a doped cell in VASP, 12 runs (28 to 63 atoms): 84 to 1,227 s each on 8 vCPUs (AMD EPYC, Intel Xeon).", "r²SCAN relaxation of a doped cell in VASP, 12 runs (28 to 63 atoms): 1,322 to 7,248 s each on 32 vCPUs (AMD EPYC, Intel Xeon).", "r²SCAN relaxation of a doped cell in VASP, 3 runs (28 atoms): 915 to 2,303 s each on 16 vCPUs (AMD EPYC).", "r²SCAN bands of the doped cell in VASP (63 atoms): 1,865 s on 32 vCPUs (AMD EPYC).", "r²SCAN bands of the undoped cell in VASP (63 atoms): 956 s on 32 vCPUs (AMD EPYC).", "r²SCAN bands of the undoped cell with carriers in a uniform background in VASP (63 atoms): 1,035 s on 32 vCPUs (AMD EPYC).", "TASK bands of the doped cell in VASP (63 atoms): 2,205 s on 32 vCPUs (AMD EPYC).", "TASK bands of the undoped cell in VASP (63 atoms): 1,059 s on 32 vCPUs (AMD EPYC).", "TASK bands of the undoped cell with carriers in a uniform background in VASP (63 atoms): 1,201 s on 32 vCPUs (AMD EPYC).", "LAK bands of the doped cell in VASP (63 atoms): 1,261 s on 32 vCPUs (AMD EPYC).", "LAK bands of the undoped cell in VASP (63 atoms): 660 s on 32 vCPUs (AMD EPYC).", "LAK bands of the undoped cell with carriers in a uniform background in VASP (63 atoms): 669 s on 32 vCPUs (AMD EPYC).", "HSE06 bands of the doped cell in VASP (63 atoms): 13,948 s on 32 vCPUs (Intel Xeon).", "HSE06 bands of the undoped cell in VASP (63 atoms): 5,249 s on 32 vCPUs (AMD EPYC).", "HSE06 bands of the undoped cell with carriers in a uniform background in VASP (63 atoms): 11,354 s on 32 vCPUs (Intel Xeon).", "r²SCAN stress of the doped cell in VASP (63 atoms): 2,749 s on 32 vCPUs (AMD EPYC).", "r²SCAN stress of the undoped cell in VASP (63 atoms): 613 s on 32 vCPUs (AMD EPYC)."]}